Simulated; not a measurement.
{"formula": "KTlSr2Cl6", "space_group": "R3", "property": "orbital make-up of the electronic states", "method": {"name": "r²SCAN+rVV10, with Löwdin's projections of the states", "program": "our DFT code", "known_error": "In our tests on 61 crystals, our DFT code and VASP agreed within 0.05 eV on a centre and 1 point on a share nine times in ten, but another choice of orbitals often changes a share by 10 to 60% of itself, and typically moves a centre by 0.1 eV, or by 0.3 for an early metal's d and 0.7 for a metal's p."}, "notes": ["Our DFT code projects the states on free atoms' orbitals, made orthogonal by Löwdin's method, and our own script averages over energy, so counts and shares are approximate.", "A shell's centre is the mean energy of the middle 80% of its filled states, over all its element's atoms, and its marks are the means around their 10% and 90% points. Its count includes its share of the bonds, so a formally empty shell has one too.", "Energies are from the valence-band top, and states are counted down to −17 eV. A shell may have gaps between its marks, so its centre is a mean and needn't be a level. Weight in a distant band can pull a mark far out, and the centre too.", "The shares of the highest filled and the lowest empty state are means over any states that are degenerate with them. Those within 0.3 eV can differ, since a flatter band nearby can outweigh that state.", "The rest of the states lies in shells that aren't named, such as most elements' outer s, or in no orbital, as between the atoms. Most metals' empty p shells aren't projected on, so their neighbours' counts and shares take in part of that weight.", "The empty d shell of Sr is projected on for the shares, and not for the counts.", "The d shell of Sr is wide enough to take in part of the neighbours' states, so its weight in the filled states can be too high.", "These states are calculated without spin–orbit coupling, which would split Tl 6p.", "The remaining notes are on the crystal's structure and ground state.", "Without spin–orbit coupling, the gap in r²SCAN+rVV10 of a halide of Tl or Pb is typically about 10% too narrow.", "With spin–orbit coupling a gap in r²SCAN+rVV10 is usually too narrow, so it needn't be nearer the real one than the gap without."], "values": {"filled_shells": {"K 3p": {"electrons_per_atom": 6.0, "centre_eV": -11.6, "lower_mark_eV": -11.6, "upper_mark_eV": -11.6}, "Tl 6s": {"electrons_per_atom": 2.0, "centre_eV": -2.71, "lower_mark_eV": -3.8, "upper_mark_eV": -0.1}, "Tl 6p": {"electrons_per_atom": 0.7, "centre_eV": null, "lower_mark_eV": null, "upper_mark_eV": -1.2}, "Cl 3p": {"electrons_per_atom": 5.8, "centre_eV": -1.44, "lower_mark_eV": -2.2, "upper_mark_eV": -0.8}}, "shares_within_0.3_eV_of_the_valence_band_top_percent": {"Cl 3p": 66, "Tl 6s": 30, "Sr 4d": 2, "the rest": 1}, "shares_within_0.3_eV_of_the_conduction_band_bottom_percent": {"Tl 6p": 69, "Cl 3p": 6, "Sr 4d": 6, "the rest": 18}, "shares_of_the_highest_filled_state_percent": {"Cl 3p": 67, "Tl 6s": 30, "Sr 4d": 1, "the rest": 1}, "shares_of_the_lowest_empty_state_percent": {"Tl 6p": 70, "Cl 3p": 5, "Sr 4d": 4, "the rest": 20}}, "structure": {"cell": {"a": 7.703, "c": 19.066}, "sites": [["K", "3a", 0, 0, 0], ["Tl", "3a", 0, 0, 0.4962], ["Sr", "3a", 0, 0, 0.2183], ["Sr", "3a", 0, 0, 0.7162], ["Cl", "9b", 0.0639, 0.3567, 0.2874], ["Cl", "9b", 0.0754, 0.7207, 0.7886]], "relaxed_in": "r²SCAN+rVV10", "starting_structure": "a calculated one from the Alexandria database"}, "ground_state": {"method": "r²SCAN+rVV10", "program": "our DFT code", "energy_above_hull_meV_per_atom": 63, "magnetic_order": "none"}, "notes_on_the_results": {"notes": ["Part of Tl 6p lies far down, among the s bands, which pull its lower mark down to −13.9 eV, and can pull its centre too, which comes out at −3.91 eV, so neither is given as a value.", "The highest energy at which K 3p holds most of the states is −11.56 eV, and the next band begins 2.30 eV above that."]}, "run_times": {"this_property": ["Our DFT code, r²SCAN+rVV10 single point with density of states, 2 runs (10 atoms, 4×4×4 k-mesh, 9×9×9 k-mesh for the density of states): 28 to 56 s each on 16 vCPUs (Intel Xeon).", "Of these, the runs added for the analysis of the shells (methods run: r²SCAN+rVV10) used 15 vCPU-minutes.", "Of these, the runs added for the analysis of the band edges (methods run: r²SCAN+rVV10) used 7.5 vCPU-minutes.", "A calculation may also rest on runs that weren't added for it."]}}